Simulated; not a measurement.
{"formula": "Co3In2Ge2", "space_group": "C2/m", "property": "altermagnetism and spin splitting", "method": {"name": "r²SCAN", "program": "dft", "known_error": "Its classing of a given order agreed with a second analysis for all 137 antiferromagnets in our tests, so it is as sure as the calculated order and structure."}, "notes": ["The remaining notes are on the crystal's structure and ground state.", "r²SCAN puts the magnetic metals Cr, Fe and Co too low in energy beside many of their compounds, so one that has been made can seem unstable, most of all where that element is among its competing phases.", "r²SCAN can give a metal moments that are too large, or that the real one lacks, and can choose the wrong order."], "structure": {"cell": {"a": 12.294, "b": 3.919, "c": 4.829, "beta": 106.75}, "sites": [["Co", "2a", 0, 0, 0], ["Co", "4i", 0.2207, 0, 0.1433], ["In", "4i", 0.1296, 0, 0.564], ["Ge", "4i", 0.384, 0, 0.9789]], "relaxed_in": "r²SCAN", "starting_structure": "a calculated one from the Alexandria database"}, "values": {"is_altermagnet": false, "largest_spin_moment_within_a_sphere_μB": 0.99}, "ground_state": {"method": "r²SCAN", "program": "dft", "energy_above_hull_meV_per_atom": 140, "magnetic_order": "antiferromagnetic"}, "notes_on_the_results": {"notes": ["In the calculated order, spins are opposed in all of the Co1–Co2 pairs at 2.60 Å and in half of the Co2–Co2 pairs at 2.62 Å. An element's sites are numbered as they come in the structure. The real crystal's pattern can be another.", "It isn't an altermagnet, since a translation takes one spin's atoms to the other's, which makes the two spins' bands the same at every k-point. None of the orders that were searched is one."]}}